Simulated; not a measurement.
{"formula": "C12H32N2O20P4Sn6", "space_group": "P-1", "property": "relaxed structure and formation energy", "method": {"name": "r²SCAN+rVV10", "program": "dft", "known_error": "On molecular and organic crystals with hydrogen in our tests, none with a Hubbard U, it put 14 formation energies 0.1 eV per atom below their measured enthalpies, and made volumes 5% too small, on average. Its competing phases and elements may have used any of our builds. Put on one zero, their energies agreed within 0.13 meV per atom in nine of ten, but about one magnetic run in fifty ended in another state."}, "notes": ["The values with spin–orbit coupling rest on a further run, with no atom moved. All the others leave it out.", "The hull is built from a list of measured and predicted phases of these elements, in the same method. Most of those were relaxed by a learned potential and then loosely by DFT, which in a few left the potential's cell as it was.", "The formation energy leaves out zero-point energy, which matters with so much hydrogen, and in our tests those of compounds rich in N–H bonds lay 0.06 to 0.19 eV per atom below their measured enthalpies.", "An organic compound can lie far above the hull and still keep, since its bonds change only over high barriers.", "The groups are judged by their atoms' distances, and leave out bonds to metals.", "A label such as H1 counts that element's sites, in the structure's order.", "Our list of phases has no other structure of this formula, so none was compared.", "The gap in r²SCAN+rVV10 is typically 20 to 30% too narrow, by our tests."], "values": {"formation_energy_eV_per_atom": -0.924, "energy_above_hull_meV_per_atom": 78, "cohesive_energy_eV_per_atom": 4.46, "band_gap_eV": 3.89, "gap_is_direct": true, "least_direct_gap_eV": 3.89, "density_g_per_cm3": 2.9, "volume_Å3_per_atom": 10.25, "magnetic_order": "none", "formation_energy_with_spin_orbit_eV_per_atom": -0.922, "band_gap_with_spin_orbit_eV": 3.88, "least_direct_gap_with_spin_orbit_eV": 3.88, "covalent_groups_of_non_metals_per_formula_unit": {"C12H24N2O6P2": 1, "H2O": 4, "PO4": 2}, "dimensions_of_bonding": 3, "is_polar": false, "nearest_neighbours_Å": {"H–O": 0.98, "N–H": 1.04, "H–C": 1.09, "P–O": 1.51, "Sn–O": 2.07}, "neighbours": {"N": "1 H at 1.04 Å and 3 C (1 at 1.49 and 2 at 1.50 Å)", "H1": "1 N at 1.04 Å, facing 1 O at 1.78 Å (N–H···O 176°)", "H2, H3, H4, H5, H6, H7, H8, H9, H10, H11 and H12": "1 C at 1.09 to 1.10 Å", "H13 and H16": "1 O at 0.98 Å, facing 1 O at 1.77 to 1.81 Å (O–H···O 169 to 173°)", "H14 and H15": "1 O at 0.99 Å, facing 1 O at 1.71 to 1.72 Å (O–H···O 172°)", "Sn1": "5 O (3 at 2.07 to 2.21 and 2 at 2.76 to 2.90 Å) [SnO₃ trigonal pyramid]", "Sn2": "4 O (3 at 2.07 to 2.18 and 1 at 2.79 Å) [SnO₃ trigonal pyramid; 1 more O at 3.11 Å]", "Sn3": "4 O (3 at 2.08 to 2.20 and 1 at 2.92 Å) [SnO₃ trigonal pyramid; 1 more O at 3.03 Å]", "C1": "1 H at 1.10 Å and 3 C at 1.53 Å", "C2": "2 H at 1.09 Å (108° apart), 1 N at 1.49 Å and 1 P at 1.83 Å (N–C–P 116°)", "C3 and C6": "2 H at 1.09 Å (109 to 110° apart), 1 N at 1.50 Å and 1 C at 1.51 to 1.52 Å (N–C–C 111°)", "C4 and C5": "2 H at 1.09 to 1.10 Å (107° apart) and 2 C at 1.51 to 1.53 Å (C–C–C 112 to 113°)", "P1": "3 O (1 at 1.51, 1 at 1.53 and 1 at 1.54 Å) and 1 C at 1.83 Å", "P2": "4 O (1 at 1.53, 2 at 1.54 and 1 at 1.56 Å)", "O1, O2, O3, O6 and O8": "1 P at 1.53 to 1.54 Å and 1 Sn at 2.14 to 2.21 Å (P–O–Sn 122 to 142°)", "O4": "1 P at 1.51 Å", "O5": "3 Sn (2 at 2.07 and 1 at 2.08 Å)", "O7": "1 P at 1.56 Å and 3 Sn (1 at 2.15, 1 at 2.79 and 1 at 2.90 Å)", "O9": "2 H at 0.98 and 0.99 Å (105° apart) and 2 Sn at 2.76 and 2.92 Å (Sn–O–Sn 78°)", "O10": "2 H at 0.98 and 0.99 Å (104° apart)"}, "shortest_distances_of_other_pairs_Å": {"Sn–Sn": 3.57}, "lowest_mixture_of_other_formulas": [{"formula": "CH4", "space_group": "I-43m", "share_of_atoms": 0.378, "formation_energy_eV_per_atom": -0.258, "structure_is_from": "the Materials Project"}, {"formula": "(NH4)2HPO4", "space_group": "P2_1/c", "share_of_atoms": 0.21, "formation_energy_eV_per_atom": -1.097, "structure_is_from": "the Materials Project"}, {"formula": "Sn3(PO4)2", "space_group": "P2_1/c", "share_of_atoms": 0.171, "formation_energy_eV_per_atom": -2.028, "structure_is_from": "the Materials Project"}, {"formula": "C", "share_of_atoms": 0.082}, {"formula": "SnO2", "space_group": "P4_2/mnm", "share_of_atoms": 0.079, "formation_energy_eV_per_atom": -1.953, "structure_is_from": "the Materials Project"}, {"formula": "SnPO4", "space_group": "P2_1/c", "share_of_atoms": 0.079, "formation_energy_eV_per_atom": -2.184, "structure_is_by_analogy": true}], "energy_above_that_mixture_meV_per_atom": 78}, "measured": ["Measured at 110 K: a = 6.781 Å, b = 10.760 Å, c = 11.575 Å, α = 88.33°, β = 80.36° and γ = 73.23° (Perry et al., Dalton transactions, 2012; COD 7018443). The relaxed volume is 2.3% smaller. In the measured cell, the relaxed fractional coordinates put every atom within 0.21 Å of its measured place.", "Measured: volume 10.49 Å³/atom (110 K, diffraction)."], "structure": {"cell": {"a": 6.712, "b": 10.74, "c": 11.439, "alpha": 88.31, "beta": 80.25, "gamma": 73.39}, "sites": [["N", "2i", 0.0546, 0.2101, 0.3268], ["H", "2i", 0.0291, 0.268, 0.2528], ["H", "2i", 0.051, 0.3772, 0.5725], ["H", "2i", 0.099, 0.8072, 0.5016], ["H", "2i", 0.1738, 0.0107, 0.3555], ["H", "2i", 0.1993, 0.4267, 0.3126], ["H", "2i", 0.2131, 0.0586, 0.2062], ["H", "2i", 0.2206, 0.5422, 0.6206], ["H", "2i", 0.268, 0.76, 0.6087], ["H", "2i", 0.2647, 0.1709, 0.447], ["H", "2i", 0.3053, 0.5785, 0.4725], ["H", "2i", 0.3572, 0.3777, 0.4233], ["H", "2i", 0.3799, 0.1904, 0.2981], ["H", "2i", 0.379, 0.9089, 0.4932], ["H", "2i", 0.4213, 0.0946, 0.5986], ["H", "2i", 0.4239, 0.817, 0.2886], ["H", "2i", 0.4319, 0.2524, 0.8259], ["Sn", "2i", 0.091, 0.695, 0.1762], ["Sn", "2i", 0.3361, 0.5814, 0.8785], ["Sn", "2i", 0.3287, 0.8956, 0.9786], ["C", "2i", 0.0205, 0.427, 0.4892], ["C", "2i", 0.0989, 0.072, 0.2882], ["C", "2i", 0.1327, 0.7445, 0.5772], ["C", "2i", 0.1716, 0.6026, 0.5455], ["C", "2i", 0.2137, 0.3711, 0.3942], ["C", "2i", 0.2453, 0.229, 0.3677], ["P", "2i", 0.1284, 0.9799, 0.7361], ["P", "2i", 0.2047, 0.3415, 0.0388], ["O", "2i", 0.0011, 0.6269, 0.8698], ["O", "2i", 0.0344, 0.0974, 0.8215], ["O", "2i", 0.1727, 0.3104, 0.9143], ["O", "2i", 0.2369, 0.0103, 0.6168], ["O", "2i", 0.2509, 0.7227, 0.0112], ["O", "2i", 0.2653, 0.8681, 0.8006], ["O", "2i", 0.2914, 0.4622, 0.0298], ["O", "2i", 0.3621, 0.2277, 0.0884], ["O", "2i", 0.4203, 0.7887, 0.208], ["O", "2i", 0.4695, 0.8602, 0.4232]], "relaxed_in": "r²SCAN+rVV10", "before_relaxation": {"source": "a measured one from the Crystallography Open Database", "space_group": "P-1", "cell": {"a": 6.781, "b": 10.76, "c": 11.575, "alpha": 88.33, "beta": 80.36, "gamma": 73.23}, "sites": [["N", "2i", 0.0534, 0.2106, 0.3267], ["H", "2i", 0.0307, 0.2626, 0.2619], ["H", "2i", 0.0426, 0.3811, 0.564], ["H", "2i", 0.111, 0.7958, 0.5089], ["H", "2i", 0.1606, 0.015, 0.3488], ["H", "2i", 0.1974, 0.4196, 0.3229], ["H", "2i", 0.2022, 0.0558, 0.2154], ["H", "2i", 0.2057, 0.5475, 0.6182], ["H", "2i", 0.2576, 0.7545, 0.607], ["H", "2i", 0.2663, 0.1765, 0.4407], ["H", "2i", 0.2913, 0.5732, 0.4849], ["H", "2i", 0.3377, 0.3791, 0.4238], ["H", "2i", 0.3679, 0.1948, 0.3082], ["H", "2i", 0.379, 0.907, 0.492], ["H", "2i", 0.429, 0.099, 0.593], ["H", "2i", 0.444, 0.811, 0.286], ["H", "2i", 0.45, 0.265, 0.823], ["Sn", "2i", 0.079, 0.6962, 0.1722], ["Sn", "2i", 0.3299, 0.5813, 0.8816], ["Sn", "2i", 0.3306, 0.8919, 0.9774], ["C", "2i", 0.0189, 0.4269, 0.4889], ["C", "2i", 0.0969, 0.0716, 0.2878], ["C", "2i", 0.1329, 0.7432, 0.5798], ["C", "2i", 0.1702, 0.6004, 0.5491], ["C", "2i", 0.2124, 0.3698, 0.3958], ["C", "2i", 0.243, 0.2275, 0.3691], ["P", "2i", 0.1273, 0.9796, 0.7408], ["P", "2i", 0.205, 0.3408, 0.0408], ["O", "2i", 0.0005, 0.6307, 0.8699], ["O", "2i", 0.0286, 0.0958, 0.8264], ["O", "2i", 0.1778, 0.3039, 0.9187], ["O", "2i", 0.2374, 0.0114, 0.6254], ["O", "2i", 0.2522, 0.7208, 0.0134], ["O", "2i", 0.259, 0.8682, 0.8048], ["O", "2i", 0.2799, 0.4645, 0.0305], ["O", "2i", 0.3652, 0.2318, 0.0915], ["O", "2i", 0.4191, 0.7775, 0.217], ["O", "2i", 0.4636, 0.864, 0.4269]]}}, "notes_on_the_results": {"notes": ["DFT reaches this structure both by itself and after a learned potential has taken the relaxation's first steps. No distortion of lower symmetry was looked for, except any that an order of spins or orbitals brings, so the crystal may be unstable against one.", "Through its 5 O, Sn1 shares edges with 2 Sn, and corners with 1 Sn (Sn–O–Sn 92°) and 3 P. Through its 4 O, Sn2 shares edges with 2 Sn, and corners with 2 Sn (Sn–O–Sn 92 to 119°) and 3 P. Through its 4 O, Sn3 shares an edge with 1 Sn, and corners with 1 Sn (Sn–O–Sn 119°) and 2 P. Through its 3 O, P1 shares corners with 2 Sn. Through its 4 O, P2 shares corners with 6 Sn. That count leaves out N and C.", "The formation energy is relative to N₂ molecules, H₂ molecules, grey Sn, graphite, black P (measured enthalpies usually start from red P or else from white P, which lies higher) and O₂ molecules.", "No moments survive from a start with parallel spins.", "The band gap is direct, at the zone-boundary point k = (0, 0.5, 0). The conduction bands are as low at the zone-boundary point k = (0.5, 0, 0.5), to within 0.01 eV. Here k is in the reciprocal axes of the conventional cell."]}, "run_times": {"relaxation_and_ground_state": ["The learned potential PET-MAD, first guess at the structure, which DFT may not use (76 atoms): 44 s on 4 vCPUs (AMD EPYC).", "r²SCAN+rVV10 single point, 3 runs (76 atoms): from 8 s (12 k-points) to 27 s (16 k-points, spin-polarised) on 16 vCPUs (AMD EPYC), summing to 57 s.", "r²SCAN+rVV10 relaxation, 3 runs (76 atoms): from 32 s (60 k-points, 2 steps) to 59 s (16 k-points, 13 steps) on 16 vCPUs (AMD EPYC), summing to 2.1 min.", "r²SCAN+rVV10 single point with band energies, 2 runs (76 atoms, 16 k-points): 24 s (bands at 36 k-points) and 44 s (bands at 68 k-points) on 16 vCPUs (AMD EPYC).", "r²SCAN+rVV10+SOC single point with band energies (76 atoms, 12 k-points, bands at 12 k-points): 46 s on 16 vCPUs (AMD EPYC).", "Together these used 82 vCPU-minutes."]}}